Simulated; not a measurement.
{"formula": "Hf4SiN3", "space_group": "P6_3/mmc", "property": "Bader charges", "method": {"name": "r²SCAN, with Bader's analysis of the density", "program": "our DFT code", "known_error": "In our tests on over 100 crystals, our DFT code's and VASP's mean charges of an element differed by 0.01 e in the median, and by about 0.3 e at most, in perchlorates, where our DFT code's match a calculation with all the electrons."}, "notes": ["Sites are numbered by element in the order of the structure's list, and are given only where an element's atoms differ by 0.05 e or more.", "A Bader charge is not an oxidation state: in a salt it's usually smaller, and in an alloy it also counts how the atoms share the space.", "Our own script averages the atoms' charges, and gives any maximum of the density on a bond between two like atoms of a non-metal or metalloid to those atoms.", "Electrons between the atoms, as in an electride, count as an atom's unless the density has a maximum there.", "The values leave out spin–orbit coupling."], "values": {"mean_charges_e": {"Hf": 1.82, "Si": -1.28, "N": -2.0}, "charges_of_unlike_sites_e": {"Hf1": 1.58, "Hf2": 2.06}, "mean_basin_volumes_Å3": {"Hf": 12.1, "Si": 21.1, "N": 12.0}}, "structure": {"cell": {"a": 3.202, "c": 23.754}, "sites": [["Hf", "4e", 0, 0, 0.1641], ["Hf", "4f", "1/3", "2/3", 0.0565], ["Si", "2c", "1/3", "2/3", 0.25], ["N", "2a", 0, 0, 0], ["N", "4f", "1/3", "2/3", 0.6089]], "relaxed_in": "r²SCAN", "starting_structure": "a calculated one from the Open Quantum Materials Database"}, "ground_state": {"method": "r²SCAN", "program": "our DFT code", "energy_above_hull_meV_per_atom": 126, "magnetic_order": "none"}, "run_times": {"this_property": ["Our DFT code, r²SCAN single point with Bader charges (16 atoms, 675 k-points): 59 s on 4 vCPUs (Intel Xeon)."]}}